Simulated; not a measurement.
{"formula": "YbB4", "space_group": "P4/mbm", "property": "relaxed structure and formation energy", "method": {"name": "r²SCAN", "program": "our DFT code", "known_error": "On alloys and other crystals with few anions or none in our tests, it missed measured formation enthalpies by 0.05 eV per atom and volumes by 1.5% on average."}, "notes": ["A learned potential took the relaxation's first steps, and DFT finished it. No distortion of lower symmetry was looked for, except any that an order of spins or orbitals brings, so the crystal may be unstable against one.", "The values with spin–orbit coupling rest on a further run, with no atom moved and the spins started along c. All the others leave it out. In our tests on six compounds, our DFT code and VASP differed by 0.01 eV per atom on average in the coupling's effect on the formation energy.", "The hull is built from a list of measured and predicted phases of these elements, in the same method. Most of those were relaxed by a learned potential and then loosely by DFT, which in a few left the potential's cell as it was.", "The states at the Fermi level are averaged over about 0.1 eV.", "A label such as B1 counts that element's sites, in the structure's order.", "The formation energy is relative to fcc Yb and α-rhombohedral B.", "Our list of phases has no other structure of this formula, so none was compared.", "r²SCAN binds trivalent Yb too weakly, by about 0.6 eV for each Yb atom beyond its usual error, and divalent YbCl₂ by 0.4, in our tests against measurement. It also puts Yb's filled 4f levels too high, which narrows the gap of a compound of divalent Yb or closes it."], "caution": "Some of these results are doubtful; see the notes after them.", "structure": {"cell": {"a": 7.084, "c": 4.006}, "sites": [["Yb", "4g", 0.1847, 0.6847, 0], ["B", "4e", 0, 0, 0.203], ["B", "4h", 0.4134, 0.9134, 0.5], ["B", "8j", 0.0372, 0.1762, 0.5]], "relaxed_in": "r²SCAN", "before_relaxation": {"source": "a calculated one from the Materials Project", "space_group": "P4/mbm", "cell": {"a": 7.123, "c": 4.074}, "sites": [["Yb", "4g", 0.1846, 0.6846, 0], ["B", "4e", 0, 0, 0.2048], ["B", "4h", 0.4147, 0.9147, 0.5], ["B", "8j", 0.0366, 0.1756, 0.5]]}}, "values": {"formation_energy_eV_per_atom": -0.585, "energy_above_hull_meV_per_atom": 0, "cohesive_energy_eV_per_atom": 5.94, "band_gap_eV": 0.0, "states_at_fermi_level_per_eV_per_atom": 0.47, "unenhanced_sommerfeld_coefficient_mJ_per_K2_per_mol_of_atoms": 1.1, "density_g_per_cm3": 7.15, "volume_Å3_per_atom": 10.05, "magnetic_order": "antiferromagnetic", "kind_of_order_is_decided_in_this_method": false, "net_moment_μB_per_formula_unit": 0.0, "formation_energy_with_spin_orbit_eV_per_atom": -0.598, "band_gap_with_spin_orbit_eV": 0.0, "states_at_fermi_level_with_spin_orbit_per_eV_per_atom": 0.77, "dimensions_of_bonding": 3, "is_polar": false, "nearest_neighbours_Å": {"B–B": 1.63, "Yb–B": 2.71}, "neighbours": {"Yb": "18 B at 2.71 to 3.04 Å", "B1": "5 B (1 at 1.63 and 4 at 1.74 Å) and 4 Yb at 2.71 Å", "B2": "3 B (2 at 1.72 and 1 at 1.73 Å) and 6 Yb (4 at 2.86 and 2 at 3.04 Å)", "B3": "5 B (1 at 1.72, 2 at 1.74 and 2 at 1.80 Å) and 4 Yb (2 at 2.73 and 2 at 2.81 Å)"}, "shortest_distances_of_other_pairs_Å": {"Yb–Yb": 3.66}, "lowest_mixture_of_other_formulas": [{"formula": "YbB6", "space_group": "Pm-3m", "share_of_atoms": 0.6, "formation_energy_eV_per_atom": -0.491, "structure_is_from": "the Materials Project"}, {"formula": "Yb2B5", "space_group": "P2_1/c", "share_of_atoms": 0.4, "formation_energy_eV_per_atom": -0.545, "structure_is_by_analogy": true}], "energy_above_that_mixture_meV_per_atom": -73}, "measured": ["Measurements find no magnetic order, down to 0.34 K (quoted by Frontini et al., arXiv:2204.13748, 2022).", "The measured valence of the f ion is 2.61, at 12 K, by fluorescence-detected x-ray absorption, on a powder (Frontini et al., arXiv:2204.13748, 2022).", "Measured: density 7.31 g/cm³ (tetragonal)."], "notes_on_the_results": {"notes": ["The relaxed crystal is itself among the listed phases, one from the Materials Project, and the Materials Project or the COD lists a sample in its space group.", "The magnetic order is undecided, since the lowest states are too close to rank with confidence. DFT often gives a metal weak moments that the real one lacks, so this one's may not be real.", "Spin–orbit coupling's change in the states at the Fermi level is so large that it may come from a sharp peak in the density of states, and is then unreliable.", "Spin–orbit coupling takes its largest spin moment from 0.26 to 0.15 μB."]}, "run_times": {"relaxation_and_ground_state": ["Our DFT code, r²SCAN single point, 3 runs (20 atoms): from 12 s (160 k-points, light settings) to 57 s (160 k-points, spin-polarised, light settings) on 4 vCPUs (AMD EPYC), summing to 98 s.", "Our DFT code, r²SCAN single point, 14 runs: from 12 s (20 atoms, 432 k-points) to 2.9 min (20 atoms, 160 k-points, spin-polarised, light settings) on 16 vCPUs (AMD EPYC), summing to 13 min.", "Our DFT code, r²SCAN relaxation (20 atoms, 180 k-points, spin-polarised, 7 steps): 89 s on 16 vCPUs (AMD EPYC).", "Our DFT code, r²SCAN single point with band energies (40 atoms, 216 k-points, bands at 128 k-points, spin-polarised): 2.3 min on 16 vCPUs (AMD EPYC).", "Our DFT code, r²SCAN single point with density of states (40 atoms, 54 k-points, 432-point k-mesh for the density of states, spin-polarised): 62 s on 16 vCPUs (AMD EPYC).", "Our DFT code, r²SCAN+SOC single point with density of states (40 atoms, 54 k-points, 432-point k-mesh for the density of states): 18 min on 16 vCPUs (AMD EPYC).", "Together these used 9.7 vCPU-hours."]}}